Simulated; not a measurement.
{"formula": "YPd3Au3", "space_group": "R-3", "property": "optical response and colour of a metal", "method": {"name": "r²SCAN", "program": "dft", "known_error": "In our tests on 21 metals, its reflectance near 633 nm missed the measured one by 4 percentage points in the median, but by 19 to 28 in copper, TiN and AuAl₂, and in an earlier test by 38 in VN."}, "notes": ["The spectrum is that of independent particles, without local fields or spin–orbit coupling. The free electrons' damping isn't calculated, but taken as 0.1 eV. The transitions between bands are smeared by 0.1 eV, and their lifetimes, which would smooth peaks and dips, are left out.", "A reflectance is a flat surface's at normal incidence, and the colour is that of its mirror reflection in daylight. They and ε are means over polarisations. The film is free-standing and has that mean ε, and the sunlight is AM1.5G. The sphere is far smaller than the wavelength, and a value for a range is a mean over photon energy.", "r²SCAN puts the filled d bands of Au too high, so any transitions from them begin too low, in a true metal by some tenths of an eV.", "The lowest plasmon is taken as the first energy at which ε₁ rises through zero with an ε₂ under 2, or under 5 if that zero is sharp."], "values": {"unscreened_plasma_energy_of_free_electrons_eV": 3.51, "polarisation_of_plasmon_and_onset": "none, as they are those of the mean ε", "lowest_plasmon_eV": null, "interband_onset_eV": null, "reflectance_percent": {"450 nm": 49, "550 nm": 55, "633 nm": 56, "650 nm": 57}, "permittivity_at_633_nm": {"ε1": -3.1, "ε2": 18}, "interband_ε2": {"0.5 eV": 108, "0.75 eV": 42, "1 eV": 27, "1.25 eV": 24, "1.5 eV": 24, "2 eV": 18, "3 eV": 12, "5 eV": 7.1}, "plasmonic_quality_−ε1/ε2_at_633_nm": 0.17, "colour_CIELAB": {"L*": 79, "a*": -1, "b*": 6, "C*": 6}, "sunlight_absorbed_by_an_opaque_piece_percent": 40, "daylight_through_a_10_nm_film_percent": 26, "width_of_hyperbolic_range_eV": 0.0, "absorption_of_a_small_sphere_in_water_um2_per_um3": {"400 to 700 nm": 19, "700 to 1350 nm": 5.8}, "mean_interband_ε2_from_800_to_2500_nm": 38}, "structure": {"cell": {"a": 7.686, "c": 14.408}, "sites": [["Y", "6c", 0, 0, 0.2394], ["Pd", "18f", 0.0433, 0.2392, 0.9218], ["Au", "18f", 0.0354, 0.2384, 0.4193]], "relaxed_in": "r²SCAN", "starting_structure": "a calculated one from the Alexandria database"}, "ground_state": {"method": "r²SCAN", "program": "dft", "energy_above_hull_meV_per_atom": 59, "magnetic_order": "none"}, "notes_on_the_results": {"notes": ["The mean ε₁ first rises through zero at 9.84 eV, but with an ε₂ of 2.3 that is too damped to count as a plasmon. With such a loss a zero counts only if its width is under a fifth of its energy, and this one's width is more than that energy. The mean ε has no plasmon up to 24 eV.", "The mean ε₂ of the transitions between bands is already over 1 at 0.3 eV, the lowest energy that is looked at, so no onset is given.", "At 633 nm, by axis, ε is −4.8 + 18i across c and 0.37 + 19i along c. Depending on the polarisation, it reflects 58% across c and 52% along c, a contrast of 6 points.", "The absorption of a small sphere of it in water has no strong, clear peak between 0.5 and 5 eV, but rises to 61 μm² per μm³ by 5 eV. The sphere's plasmon needs ε₁ near −3.5 and a small ε₂.", "From 1.93 eV to 2.11 eV, ε₁ is negative for one polarisation and positive for another. But to count as hyperbolic it has to be larger in size than ε₂ in both, and no such range is 0.05 eV wide. Within that stretch it comes nearest at 2.00 eV, where ε is −4.6 + 18i across c and 0.68 + 19i along c."]}, "run_times": {"this_property": ["r²SCAN single point with independent-particle optics (14 atoms, 7×7×7 k-mesh, 237 bands, k·p interpolation between the k-points): 1.8 min on 16 vCPUs (Intel Xeon)."]}}